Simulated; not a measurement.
{"formula": "TlCaYCl6", "space_group": "P-31c", "property": "Bader charges", "method": {"name": "r²SCAN+rVV10, with Bader's analysis of the density", "program": "our DFT code", "known_error": "In our tests on over 100 crystals, our DFT code's and VASP's mean charges of an element differed by 0.01 e in the median, and by about 0.3 e at most, in perchlorates, where our DFT code's match a calculation with all the electrons."}, "notes": ["A Bader charge is not an oxidation state: in a salt it's usually smaller, and in an alloy it also counts how the atoms share the space.", "Our own script averages the atoms' charges, and gives any maximum of the density on a bond between two like atoms of a non-metal or metalloid to those atoms.", "The values leave out spin–orbit coupling.", "The remaining notes are on the crystal's structure and ground state.", "The gap of a halide in r²SCAN+rVV10 is typically 25 to 35% too narrow, by our tests.", "With spin–orbit coupling a gap in r²SCAN+rVV10 is usually too narrow, so it needn't be nearer the real one than the gap without."], "structure": {"cell": {"a": 7.049, "c": 13.016}, "sites": [["Tl", "2b", 0, 0, 0], ["Ca", "2c", "1/3", "2/3", 0.25], ["Y", "2d", "2/3", "1/3", 0.25], ["Cl", "12i", 0.0091, 0.3795, 0.6339]], "relaxed_in": "r²SCAN+rVV10", "starting_structure": "a calculated one from the Alexandria database"}, "values": {"mean_charges_e": {"Tl": 0.8, "Ca": 1.6, "Y": 2.18, "Cl": -0.76}, "mean_basin_volumes_Å3": {"Tl": 32.9, "Ca": 13.1, "Y": 13.9, "Cl": 35.5}}, "ground_state": {"method": "r²SCAN+rVV10", "program": "our DFT code", "energy_above_hull_meV_per_atom": 33, "magnetic_order": "none"}, "notes_on_the_results": {"notes": ["The basins leave out 3% of the cell, where the density is under 0.001 electrons per bohr³."]}, "run_times": {"this_property": ["Our DFT code, r²SCAN+rVV10 single point with Bader charges (18 atoms, 75 k-points): 34 s on 4 vCPUs (Intel Xeon)."]}}